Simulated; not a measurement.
{"formula": "SrAsH", "space_group": "R3m", "property": "relaxed structure and formation energy", "method": {"name": "r²SCAN", "program": "dft", "known_error": "On compounds other than oxides and halides in our tests, it missed measured formation enthalpies by 0.06 eV per atom and volumes by 1.6% on average. Its competing phases and elements may have used any of our builds. Put on one zero, their energies agreed within 0.13 meV per atom in nine of ten, but about one magnetic run in fifty ended in another state."}, "notes": ["A learned potential took the relaxation's first steps, and DFT finished it. No distortion of lower symmetry was looked for, except any that an order of spins or orbitals brings, so the crystal may be unstable against one.", "The hull is built from a list of measured and predicted phases of these elements, in the same method. Most of those were relaxed by a learned potential and then loosely by DFT, which in a few left the potential's cell as it was.", "The formation energy leaves out zero-point energy, which matters with so much hydrogen.", "The formation energy is relative to fcc Sr (ferromagnetic in r²SCAN, unlike the real metal; the moments lower that metal by about 8 meV per Sr atom), black As (not its usual form) and H₂ molecules."], "caution": "Some of these results are doubtful; see the notes after them.", "structure": {"cell": {"a": 4.764, "c": 10.241}, "sites": [["Sr", "3a", 0, 0, 0], ["As", "3a", 0, 0, 0.4996], ["H", "3a", 0, 0, 0.6498]], "relaxed_in": "r²SCAN", "before_relaxation": {"source": "a calculated one from the Alexandria database", "space_group": "R3m", "cell": {"a": 4.779, "c": 10.213}, "sites": [["Sr", "3a", 0, 0, 0], ["As", "3a", 0, 0, 0.4994], ["H", "3a", 0, 0, 0.653]]}}, "values": {"formation_energy_eV_per_atom": -0.875, "energy_above_hull_meV_per_atom": 0, "cohesive_energy_eV_per_atom": 3.21, "band_gap_eV": 1.01, "gap_is_direct": false, "least_direct_gap_eV": 2.0, "density_g_per_cm3": 4.05, "volume_Å3_per_atom": 22.37, "magnetic_order": "none", "dimensions_of_bonding": 3, "is_polar": true, "nearest_neighbours_Å": {"As–H": 1.54, "Sr–H": 2.76}, "neighbours": {"Sr": "3 H at 2.76 Å and 6 As (3 at 3.23 and 3 at 3.24 Å)", "As": "1 H at 1.54 Å and 6 Sr (3 at 3.23 and 3 at 3.24 Å)", "H": "1 As at 1.54 Å and 3 Sr at 2.76 Å"}, "lowest_mixture_of_other_formulas": [{"formula": "SrAs", "space_group": "P-62m", "share_of_atoms": 0.667, "formation_energy_eV_per_atom": -1.291, "structure_is_from": "the Materials Project"}, {"formula": "H2", "share_of_atoms": 0.333}], "energy_above_that_mixture_meV_per_atom": -14}, "notes_on_the_results": {"notes": ["Through its 3 H, Sr shares corners with 6 Sr (Sr–H–Sr 120°). That count leaves out As.", "Another structure of this formula, one from OQMD in space group P2_1/m, lies 1 meV per atom below the crystal, which counts as a tie, and has nearly the same volume.", "No moments survive from a start with parallel spins.", "The band gap is indirect, from Γ to the zone-boundary point k = (0, 0.5, 1). The least direct gap lies at the zone-boundary point k = (0, 0.5, 1). Here k is in the reciprocal axes of the conventional cell.", "At its size, the gap in r²SCAN is typically 20 to 40% too narrow, by our tests, and can be under half the real one."]}, "run_times": {"relaxation_and_ground_state": ["The learned potential PET-MAD, first guess at the structure, which DFT may not use (3 atoms): 12 s on 4 vCPUs (Intel Xeon).", "r²SCAN single point, 2 runs (3 atoms): 4 s (175 k-points, spin-polarised) and 5 s (676 k-points) on 4 vCPUs (AMD EPYC).", "r²SCAN relaxation (3 atoms, 175 k-points, 5 steps): 6 s on 4 vCPUs (AMD EPYC).", "r²SCAN single point with band energies, 2 runs (3 atoms, 175 k-points): 4 s (bands at 9 k-points) and 5 s (bands at 89 k-points) on 4 vCPUs (AMD EPYC).", "Together these used 2.4 vCPU-minutes."]}}